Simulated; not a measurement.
{"formula": "TiCo5", "space_group": "Cmmm", "property": "magnetic moments under pressure", "method": {"name": "r²SCAN, from cells of slightly less and more volume with the shape and atoms relaxed, at 0 K", "program": "dft", "known_error": "In our tests of r²SCAN on three strongly magnetic metals, the net moment's fall with pressure was within 12% of the measured one in two of them, but three times too small in YFe₂, and in 29 crystals whose d ln m/d ln V was 1 or more, another meta-GGA found no magnetic order in half, and typically differed by a factor of two in the rest."}, "notes": ["The remaining notes are on the crystal's structure and ground state.", "r²SCAN puts the magnetic metals Cr, Fe and Co too low in energy beside many of their compounds, so one that has been made can seem unstable, most of all where that element is among its competing phases.", "r²SCAN can give a metal moments that are too large, or that the real one lacks, and can choose the wrong order."], "structure": {"cell": {"a": 3.483, "b": 10.996, "c": 3.575}, "sites": [["Ti", "2a", 0, 0, 0], ["Co", "2c", 0.5, 0, 0.5], ["Co", "4i", 0, 0.3259, 0], ["Co", "4j", 0, 0.1739, 0.5]], "relaxed_in": "r²SCAN", "starting_structure": "a calculated one from the Alexandria database"}, "values": {"log_moment_slope_with_log_volume": 0.87, "hydrostatic_bulk_modulus_GPa": 192}, "ground_state": {"method": "r²SCAN", "program": "dft", "energy_above_hull_meV_per_atom": 39, "magnetic_order": "ferrimagnetic"}, "notes_on_the_results": {"notes": ["With 2% less and more volume (steps of 0.02 in ln V), and the shape and atoms relaxed, in the same magnetic order, the pressure changes by +4.01 and −3.67 GPa, which is a bulk modulus of 192 GPa. Each 1% of volume changes a by 0.23%, b by 0.37% and c by 0.41%.", "The integral of the spin density's size, which is 1.65 μB per atom, changes by −1.76% when squeezed and by +1.71% when stretched, so d ln m/d ln V is 0.87. The net moment changes by −0.091 and +0.083 μB per formula unit."]}, "run_times": {"this_property": ["r²SCAN relaxation in a fixed cell, 6 runs (6 atoms, 1,344 k-points, spin-polarised): from 17 s (1 step) to 47 s (3 steps) on 16 vCPUs, summing to 2.4 min."]}}